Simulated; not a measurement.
{"formula": "InTiTe2", "space_group": "P-3m1", "property": "magnetic moments under pressure", "method": {"name": "r²SCAN+rVV10, from cells of slightly less and more volume with the shape and atoms relaxed, at 0 K", "program": "dft", "known_error": "In our tests of r²SCAN on three strongly magnetic metals, the net moment's fall with pressure was within 12% of the measured one in two of them, but three times too small in YFe₂, and in 29 crystals whose d ln m/d ln V was 1 or more, another meta-GGA found no magnetic order in half, and typically differed by a factor of two in the rest."}, "notes": ["The values leave out spin–orbit coupling.", "The remaining notes are on the crystal's structure and ground state.", "r²SCAN+rVV10 can give a metal moments that are too large, or that the real one lacks, and can choose the wrong order."], "caution": "The crystal's structure or ground state is in some doubt; see the notes after the results.", "values": {"log_moment_slope_with_log_volume": 1.95, "hydrostatic_bulk_modulus_GPa": 39.4}, "structure": {"cell": {"a": 3.925, "c": 8.34}, "sites": [["In", "1a", 0, 0, 0], ["Ti", "1b", 0, 0, 0.5], ["Te", "2d", "1/3", "2/3", 0.3016]], "relaxed_in": "r²SCAN+rVV10", "starting_structure": "a calculated one from the Alexandria database"}, "ground_state": {"method": "r²SCAN+rVV10", "program": "dft", "energy_above_hull_meV_per_atom": 80, "magnetic_order": "ferromagnetic", "kind_of_order_is_decided_in_this_method": false}, "notes_on_the_results": {"notes": ["With 2% less and more volume (steps of 0.02 in ln V), and the shape and atoms relaxed, in the same magnetic order, the pressure changes by +0.82 and −0.76 GPa, which is a bulk modulus of 39.4 GPa. Each 1% of volume changes a by 0.38% and c by 0.24%.", "The integral of the spin density's size, which is 0.28 μB per atom, changes by −3.74% when squeezed and by +4.06% when stretched, so d ln m/d ln V is 1.95. The net moment changes by −0.027 and +0.028 μB per formula unit.", "The remaining notes are on the crystal's structure and ground state.", "The magnetic order is undecided, since the lowest states are too close to rank with confidence."]}, "run_times": {"this_property": ["r²SCAN+rVV10 relaxation in a fixed cell, 5 runs (4 atoms, 2,312 k-points, spin-polarised): from 7 s (1 step) to 37 s (3 steps) on 16 vCPUs, summing to 99 s."]}}